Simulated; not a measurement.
{"step": "(MeCp)* → cyclo[C(CH2)CHCHCHCH]* + H*", "abbreviations": {"MeCp": "methylcyclopentadienyl, C6H7"}, "face": "D0₂₃-ZrAl₃(110)", "about": "Part of a network of reactions for the thermal atomic layer deposition of ZrAl3 on itself. The slab was cut from the crystal at rev-vdW-DF2's lattice (a = 4.007, c = 17.296 Å), and is 8.6 Å thick, with its lowest 57% of atoms held and Al outermost. In rev-vdW-DF2 it had the lowest surface energy of 26 endings of 5 low-index faces that aren't polar, each in its smallest cell, at chemical potentials midway between those of the film's equilibria with its two neighbouring solids. In rev-vdW-DF2's tests of this slab with Cl, CO and an adatom, a finer k-mesh than the energies' moved an energy of adsorption by up to 0.03 eV (1.9%), a wider cell (where the site was the same) by 0.01 eV (0.7%), and more held layers by 0.05 eV (3.6%), where the percentages are of those energies' mean size. The film is taken to be this form of the crystal, though it may grow in another, or be amorphous.", "method": "Plane-wave PAW DFT in our DFT code. rev-vdW-DF2 made the structures and vibrations, from starts that learned potentials proposed, and r²SCAN+rVV10, optB88-vdW and RPBE are single points on those structures. optB88-vdW is close kin to rev-vdW-DF2, so their agreement shows little, and RPBE has no dispersion, so it binds large fragments too weakly. A star marks what is adsorbed. Each fragment is alone in its cell on a clean face, where a film that grows is crowded and rough. Energies are electronic, with no zero-point energy unless they say so. The slab is Al66Zr18, with its lowest 48 atoms held, in a cell of 1.47 nm² by 25 Å, with a dipole correction. Its k-mesh is 2×2 shifted for structures and 3×3 shifted for energies, which are extrapolated from a Gaussian smearing of 0.2 eV. Each energy had a search for lower electronic states. rev-vdW-DF2's also tested for a magnet, and the other methods have spin only where it found one. Wavenumbers are with the slab held still, so by the reduced mass the stretch of a bond to one of its atoms is too low, by up to about half where that atom is much the lighter. Reactants and products are each at their lowest found, and apart, from runs that aren't among those timed here. Atoms count as bonded within 1.22 times the sum of their covalent radii plus 0.1 Å, and hollows of different stacking aren't told apart.", "search": "The learned potential PET-MAD began 18 scans and 40 guesses with the bonds half made, and refined the lowest, which it also tried at 24 other places. Another learned potential climbed from 32 copies of the lowest tops. DFT tried 4 of the lowest paths, and a lower one may exist. Moves between sites and conformers are taken to be faster than the step. One calculator jumped between all these structures, which is the likely cause of any warning on its trajectory's energy.", "known_errors": ["Against 15 barriers of small molecules on Ru, Rh, Ir and NiAl, derived from measurements (three are those of functionals that match molecular beams, one of them RPBE), the mean absolute error was 0.41 eV (46% of the mean size) in rev-vdW-DF2, 0.50 (55%) in r²SCAN+rVV10, 0.35 (39%) in optB88-vdW and 0.16 (18%) in RPBE. On average rev-vdW-DF2 put the 7 from the gas 0.56 eV (77%) too low, the 5 splittings on the surface 0.29 eV (31%) too low and the 3 recombinations 0.28 eV (22%) too high. In rev-vdW-DF2, 29 differences between them of over 0.2 eV (0.87 on average) were 58% off, and 86% had the right sign. So rev-vdW-DF2 missed our pass mark (0.2 eV and 25%, with differences under 50% off and 85% right in sign). RPBE met it. Trends between faces are barely tested. No measured case had a halogen, a precursor or a large ligand, or was on Mo or a silicide.", "A random 162 steps were searched again on PET-MAD alone, about three times as hard and from another seed. In rev-vdW-DF2 its top was over 0.1 eV lower (about 14% of a typical barrier) in 24, and that much higher in 11. Only 10 of the lower ones were converged saddles that lead to the products, and those were at most 0.5 eV lower.", "As a test of the program alone, VASP made r²SCAN+rVV10 single points on the same structures for 1099 steps of smaller fragments without spin. Its barriers differed from our DFT code's by a mean 0.004 eV (0.6% of their mean size), and by at most 0.03."], "outcome": "The top is a saddle that was converged on DFT's forces, with a negative curvature along its mode. DFT relaxations from its two sides gave the structures before and after it. Those could stop at 0.05 eV/Å, so either may be a shelf and no true minimum.", "top_above_the_reactants_eV": {"rev-vdW-DF2": 1.28, "r²SCAN+rVV10": 1.39, "optB88-vdW": 1.3, "RPBE": 1.47, "range": "0.19 eV, 14% of their mean size (0.11 eV without RPBE)"}, "reaction_energy_eV": {"rev-vdW-DF2": 0.3, "r²SCAN+rVV10": 0.33, "optB88-vdW": 0.32, "RPBE": 0.45, "range": "0.15 eV, 43% of their mean size (0.03 eV without RPBE)", "signs": "agree"}, "rates": {"about": "By transition-state theory, at kT/h over the highest in free energy of the top and the two sides, with no tunnelling, diffusion or count of equivalent paths. Where two fragments meet, a constant is per site, and is to be multiplied by both coverages. The adsorbate's atoms vibrate harmonically on a rigid slab, with imaginary modes and those under 50 cm⁻¹ raised to that, which understates the entropy of what is loosely bound.", "°C": [200, 300, 400], "forward": {"rev-vdW-DF2_zero_point_change_to_the_top_eV": -0.21, "rev-vdW-DF2_prefactor_over_the_top_at_300_°C_per_s": "8.0e+11", "log10_rate_constant_per_s": {"rev-vdW-DF2": [0.4, 2.4, 3.9], "r²SCAN+rVV10": [-0.8, 1.5, 3.1], "optB88-vdW": [0.2, 2.3, 3.7], "RPBE": [-1.6, 0.8, 2.5], "range": [2.0, 1.6, 1.4], "range_without_RPBE": [1.2, 0.9, 0.8]}}, "backward": {"rev-vdW-DF2_zero_point_change_to_the_top_eV": -0.06, "rev-vdW-DF2_prefactor_over_the_top_at_300_°C_per_s": "3.5e+12", "log10_rate_constant_per_s": {"rev-vdW-DF2": [2.6, 4.4, 5.6], "r²SCAN+rVV10": [1.7, 3.7, 5.0], "optB88-vdW": [2.6, 4.4, 5.6], "RPBE": [2.2, 4.1, 5.4], "range": [0.9, 0.7, 0.6], "range_without_RPBE": [0.9, 0.7, 0.6]}}}, "in_rev-vdW-DF2": {"apart": {"(MeCp)*": "C to 1 Al (×2)", "cyclo[C(CH2)CHCHCHCH]*": "C to 1 Al (×4)", "H*": "H to 2 Al"}, "along_the_path": {"before": {"eV_against_the_top_on_the_structures_mesh": -1.28, "parting_C1–H2_Å": 1.11, "bonded": "C to 1 Al (×2)"}, "top": {"eV_against_the_top_on_the_structures_mesh": 0.0, "parting_C1–H2_Å": 1.76, "bonded": "H to 1 Al and 1 Zr; C to 1 Al (×2)"}, "after": {"eV_against_the_top_on_the_structures_mesh": -1.04, "parting_C1–H2_Å": 2.51, "bonded": "C to 1 Al (×4); H to 2 Al and 1 Zr"}}, "at_the_top": {"bonds_to_the_slab_Å": {"H2–Al(s)": [1.93], "H2–Zr(s)": [2.36], "C10–Al(s)": [2.16], "C12–Al(s)": [2.1]}, "own_bonds_Å": {"C1–C5": 1.4, "C5–C6": 1.44, "C6–C8": 1.38, "C8–C10": 1.45, "C5–C12": 1.46, "C10–C12": 1.5}, "bader_charge_e": -1.54, "bader_charges_e": {"C1": -0.1, "C5": -0.02, "C6": -0.06, "C8": -0.05, "C10": -0.49, "C12": -0.49}, "work_function_eV": {"clean": 4.21, "with_it": 4.11}, "d_band_centre_of_the_bonded_atoms_when_clean_eV": 1.24, "largest_move_of_a_slab_atom_Å": 0.15, "wavenumbers_cm-1": "1024i 60 73 116 146 196 287 331 382 572 596 623 634 718 751 767 789 814 876 888 916 930 947 966 1017 1069 1189 1212 1287 1321 1401 1450 1486 2985 3021 3036 3090 3109 3111", "structure_Å": "C1 0.00 0.00 2.51; H2 0.16 0.16 0.76; H3 1.07 -0.11 2.71; H4 -0.43 0.97 2.76; C5 -0.81 -1.14 2.48; C6 -2.24 -1.18 2.60; H7 -2.87 -0.32 2.84; C8 -2.69 -2.48 2.45; H9 -3.73 -2.80 2.54; C10 -1.60 -3.36 2.08; H11 -1.51 -4.34 2.58; C12 -0.38 -2.47 2.06; H13 0.58 -2.87 2.39; Zr(s) -0.58 0.44 -1.46; Al(s) 1.91 0.02 -0.02; Al(s) -2.16 -4.08 0.13; Al(s) -0.02 -2.04 0.04"}}, "run_times": ["a search for a fragment's poses with the learned potential PET-MAD (97 atoms): 959 s on 16 vCPUs (AMD EPYC).", "a search for a step's saddles with the learned potential PET-MAD (97 atoms): 1,410 s on 16 vCPUs (Intel Xeon).", "rev-vdW-DF2 search for a saddle and its ends in our DFT code, with the learned potential PET-MAD choosing the steps, 2 runs (97 atoms): 700 to 963 s each on 16 vCPUs (AMD EPYC, Intel Xeon).", "rev-vdW-DF2 relaxation of a slab in our DFT code (84 atoms): 34 s on 16 vCPUs (Intel Xeon).", "rev-vdW-DF2 single point on a slab in our DFT code, with a search for lower electronic states, 3 runs (84 to 97 atoms): 63 to 294 s each on 16 vCPUs (AMD EPYC, Intel Xeon).", "r²SCAN+rVV10 single point on a slab in our DFT code, with a search for lower electronic states, 2 runs (84 to 97 atoms): 99 to 370 s each on 16 vCPUs (AMD EPYC, Intel Xeon).", "optB88-vdW single point on a slab in our DFT code, with a search for lower electronic states, 2 runs (84 to 97 atoms): 56 to 68 s each on 16 vCPUs (AMD EPYC, Intel Xeon).", "RPBE single point on a slab in our DFT code, with a search for lower electronic states, 2 runs (84 to 97 atoms): 28 to 31 s each on 16 vCPUs (AMD EPYC).", "searches for saddles and their ends with a learned potential, and not DFT (97 atoms): 29 s on one shared H100.", "rev-vdW-DF2 force constants of an adsorbate by finite differences in our DFT code, 3 runs (97 atoms): 413 to 693 s each on 16 vCPUs (AMD EPYC, Intel Xeon)."]}